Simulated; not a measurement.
{"material": "amorphous Co₆₈Ta₂₀W₁₂", "nominal_atomic_percent": {"Co": 68.0, "Ta": 20.0, "W": 12.0}, "how_its_cells_were_made": "The learned potential PET-OMat-S 1.0 cooled 4 melts of about 100 atoms (starting temperature 2000 to 2200 K) at 16 to 17 K/ps, with its pressure corrected to DFT's, to 45% of their starting temperature, and then to 300 K in a few ps. VASP, in r²SCAN at one k-point, with collinear spin from a ferromagnetic start, then relaxed each glass's atoms and volume at 0 K. So fast a quench leaves more disorder than a real glass has, and the composition may really crystallise or unmix.", "cell": "Number 1 of 4. One cell's values scatter about the glass's.", "atoms_in_the_cell": {"Co": 68, "Ta": 20, "W": 12}, "structure": {"method": "A learned potential's quench, relaxed in r²SCAN by VASP.", "cubic_cell_side_angstrom": 10.849, "positions_angstrom": {"Co": [[7.42, 4.76, 3.19], [6.31, 4.78, 5.27], [3.67, 1.15, 10.78], [8.95, 10.22, 0.97], [3.97, 8.2, 4.46], [10.61, 1.1, 1.39], [8.33, 0.12, 7.88], [6.62, 2.56, 2.6], [1.58, 0.69, 6.18], [8.54, 8.19, 10.73], [2.85, 3.85, 3.1], [1.96, 5.25, 7.07], [4.17, 2.04, 2.23], [4.47, 9.75, 0.73], [5.03, 9.2, 6.95], [2.61, 1.47, 4.15], [6.17, 0.64, 4.19], [5.38, 6.75, 8.65], [0.91, 2.68, 2.92], [5.97, 8.23, 10.58], [10.56, 7.5, 1.12], [3.98, 0.03, 5.49], [1.47, 7.33, 10.42], [3.73, 7.12, 6.91], [6.33, 3.02, 7.03], [9.68, 0.68, 9.99], [9.29, 9.36, 4.52], [2.2, 3.31, 5.56], [0.9, 5.06, 9.61], [10.51, 6.44, 6.34], [8.76, 2.71, 7.12], [8.99, 0.69, 5.65], [1.31, 1.1, 10.02], [8.74, 8.43, 2.49], [5.99, 7.19, 6.18], [3.07, 5.24, 0.66], [3.64, 8.58, 8.76], [5.08, 2.07, 8.96], [10.8, 9.71, 2.48], [8.85, 4.37, 9.16], [7.55, 9.62, 6.01], [2.62, 9.82, 10.41], [1.97, 9.8, 4.24], [9.56, 5.8, 2.76], [5.36, 10.5, 9.29], [9.1, 4.59, 5.17], [1.49, 2.75, 7.78], [9.5, 5.48, 0.32], [8.38, 1.78, 0.81], [5.79, 6.56, 3.85], [6.73, 9.43, 1.57], [7.47, 6.27, 9.85], [3.12, 5.98, 9.07], [2.06, 2.93, 0.86], [10.66, 2.59, 5.49], [6.1, 4.33, 9.25], [3.74, 7.5, 10.77], [5.33, 5.79, 0.1], [2.68, 6.3, 2.9], [3.81, 2.25, 6.89], [4.78, 7.69, 2.03], [1.42, 7.4, 7.99], [8.82, 7.86, 6.81], [2.65, 9.28, 6.55], [1.18, 9.73, 8.48], [4.99, 3.3, 0.3], [7.5, 10.39, 10.12], [9.67, 9.35, 8.78]], "Ta": [[10.84, 9.34, 6.31], [7.6, 2.1, 9.21], [7.22, 6.77, 1.65], [0.68, 4.93, 4.41], [9.45, 3.23, 2.72], [4.8, 2.74, 4.67], [6.09, 0.66, 6.8], [3.03, 3.41, 9.47], [6.03, 0.95, 0.8], [7.12, 8.54, 8.35], [8.19, 6.84, 4.65], [7.67, 5.44, 7.29], [2.23, 8.48, 1.99], [4.6, 4.67, 7.25], [10.49, 3.01, 10.47], [3.15, 0.41, 8.28], [7.47, 4.06, 0.63], [9.89, 6.86, 8.97], [6.36, 8.95, 4.02], [8.35, 0.39, 3.03]], "W": [[10.6, 1.17, 7.84], [0.78, 5.18, 1.55], [10.51, 4.3, 7.37], [0.12, 0.61, 4.04], [7.69, 2.68, 4.94], [4.25, 10.38, 3.03], [1.82, 7.3, 5.39], [0.01, 7.62, 3.64], [2.07, 0.44, 1.78], [0.28, 9.68, 0.0], [3.76, 5.47, 4.84], [5.07, 4.75, 2.38]]}}, "density": {"method": "The volume that VASP's r²SCAN gave after the learned potential's quench.", "known_error": "Against 31 measured amorphous metals it was 3% high on average, and its root-mean-square error in a change was 9%.", "g_per_cm3": 12.8}}